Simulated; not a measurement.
{"formula": "CoAl5", "space_group": "Pmma", "property": "optical response and colour of a metal", "method": {"name": "r²SCAN", "program": "dft", "known_error": "In our tests on 21 metals, its reflectance near 633 nm missed the measured one by 4 percentage points in the median, but by 19 to 28 in copper, TiN and AuAl₂, and in an earlier test by 38 in VN."}, "notes": ["The spectrum is that of independent particles, without local fields or spin–orbit coupling. The free electrons' damping isn't calculated, but taken as 0.1 eV. The transitions between bands are smeared by 0.1 eV, and their lifetimes, which would smooth peaks and dips, are left out.", "A reflectance is a flat surface's at normal incidence, and the colour is that of its mirror reflection in daylight. They and ε are means over polarisations. The film is free-standing and has that mean ε, and the sunlight is AM1.5G. The sphere is far smaller than the wavelength, and a value for a range is a mean over photon energy. The dip is the lowest clear local minimum from 390 to 750 nm, and its place is only rough.", "The lowest plasmon is taken as the first energy at which ε₁ rises through zero with an ε₂ under 2, or under 5 if that zero is sharp. The strongest peak of energy loss can lie far higher. Over 8 eV ε₁ often grazes zero, so the plasmon can be many eV wide, and another zero could have counted. Its energy hasn't been tested against measurement.", "The remaining notes are on the crystal's structure and ground state.", "r²SCAN puts the magnetic metals Cr, Fe and Co too low in energy beside many of their compounds, so one that has been made can seem unstable, most of all where that element is among its competing phases."], "caution": "The crystal's structure or ground state is in some doubt; see the notes after the results.", "values": {"unscreened_plasma_energy_of_free_electrons_eV": 5.3, "least_unscreened_plasma_energy_over_polarisations_eV": 4.21, "polarisation_of_plasmon_and_onset": "along b", "lowest_plasmon_eV": 16.88, "interband_onset_eV": null, "reflectance_percent": {"450 nm": 65, "550 nm": 61, "633 nm": 62, "650 nm": 62}, "permittivity_at_633_nm": {"ε1": -0.73, "ε2": 32}, "dip_in_reflectance": {"wavelength_nm": 540, "reflectance_percent": 61}, "interband_ε2": {"0.5 eV": 53, "0.75 eV": 56, "1 eV": 59, "1.25 eV": 40, "1.5 eV": 36, "2 eV": 31, "3 eV": 25, "5 eV": 6.1}, "plasmonic_quality_−ε1/ε2_at_633_nm": 0.02, "colour_CIELAB": {"L*": 83, "a*": 2, "b*": -3, "C*": 3}, "sunlight_absorbed_by_an_opaque_piece_percent": 34, "daylight_through_a_10_nm_film_percent": 13, "width_of_hyperbolic_range_eV": 0.0, "absorption_of_a_small_sphere_in_water_um2_per_um3": {"400 to 700 nm": 8.8, "700 to 1350 nm": 3.5}, "mean_interband_ε2_from_800_to_2500_nm": 49}, "structure": {"cell": {"a": 7.74, "b": 3.785, "c": 6.291}, "sites": [["Co", "2e", 0.25, 0, 0.2097], ["Al", "2a", 0, 0, 0], ["Al", "2e", 0.25, 0, 0.5856], ["Al", "2f", 0.25, 0.5, 0.9318], ["Al", "4j", 0.066, 0.5, 0.3083]], "relaxed_in": "r²SCAN", "starting_structure": "a calculated one from the Alexandria database"}, "ground_state": {"method": "r²SCAN", "program": "dft", "energy_above_hull_meV_per_atom": 79, "magnetic_order": "none"}, "notes_on_the_results": {"notes": ["The free electrons' plasma energy is 5.30 eV (4.2 along a, 6.1 along b and 5.4 along c). The plasmon is given for light polarised along b, where the crystal conducts best. With the transitions between bands, the lowest plasmon lies at 16.88 eV, where that polarisation's ε₁ rises through zero and ε₂, with the free electrons' part, is 0.20.", "Up to 8 eV, the mean ε₂ of the transitions between bands has a local peak of 63 at 0.9 eV. For light polarised along b, the ε₂ of the transitions between bands is already over 1 at 0.3 eV, the lowest energy that is looked at, so no onset is given. A clear window, in which it stays under 1 just above the plasmon, is looked for only where the plasmon lies under 5 eV.", "At 633 nm, by axis, ε is 8.7 + 37i along a, −5.1 + 27i along b and −5.8 + 31i along c. Depending on the polarisation, it reflects 60% along a, 62% along b and 64% along c, a contrast of 4 points.", "The absorption of a small sphere of it in water has no strong, clear peak between 0.5 and 5 eV, but rises to 55 μm² per μm³ by 5 eV. The sphere's plasmon needs ε₁ near −3.5 and a small ε₂.", "From 0.56 eV to 2.33 eV, ε₁ is negative for one polarisation and positive for another. But to count as hyperbolic it has to be larger in size than ε₂ in both, and no such range is 0.05 eV wide. Within that stretch it comes nearest at 0.76 eV, where ε is 22 + 54i along a, −32 + 62i along b and 2.1 + 73i along c.", "The remaining notes are on the crystal's structure and ground state.", "Another structure of this formula, one from Alexandria in space group I4/mcm, lies 49 meV per atom below the crystal."]}, "run_times": {"this_property": ["r²SCAN single point with independent-particle optics (12 atoms, 320 k-points, 160-point k-mesh for the optics, 100 bands, k·p interpolation between the k-points): 74 s on 4 vCPUs (AMD EPYC)."]}}